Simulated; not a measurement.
{"formula": "Na2Ti6O13", "space_group": "C2/m", "property": "an insulator's quasiparticle gap, as photoemission measures it", "method": {"name": "G₀W₀, starting from the crystal as relaxed in r²SCAN", "program": "dft", "settings": {"start": "r²SCAN"}, "as_run": ["G₀W₀ from r²SCAN, by the DFT code, on the structure that r²SCAN relaxed in the DFT code, with the screening's full dependence on frequency and without spin–orbit coupling or phonons."], "by_quantity": ["band gap, least direct gap: G₀W₀ from r²SCAN"], "in_general": "One step of many-body perturbation theory corrects a starting functional's band edges for screened exchange and correlation. Excitons, phonons and spin–orbit coupling, which usually lower absorption edges, are left out. Started from r²SCAN it averaged 0.1 eV above 24 simple solids' measured gaps, and started from HSE06 0.3, scattering by 0.2. Those tests extrapolated the basis, where this calculation takes the DFT code's correction for it, and their errors needn't hold where compact d or f levels form a band edge. The DFT code calculates the quasiparticle levels. Our own scripts extrapolate them in k-points, apply the DFT code's correction for the incomplete basis, interpolate the corrections onto the crystal's denser bands, and for heavy atoms may estimate spin–orbit coupling from its effect in r²SCAN."}, "notes": ["G₀W₀ from r²SCAN, by the DFT code, on the structure that r²SCAN relaxed in the DFT code, with the screening's full dependence on frequency and without spin–orbit coupling or phonons."], "caution": "Some of these results are doubtful; see the notes after them.", "values": {"band_gap_by_G₀W₀_from_r²SCAN_in_eV": 4.72, "least_direct_gap_by_G₀W₀_from_r²SCAN_in_eV": 4.72, "excess_of_the_least_direct_gap_over_the_band_gap_by_G₀W₀_from_r²SCAN_in_eV": 0}, "structure": {"cell": {"a": 15.103, "b": 3.727, "c": 9.204, "beta": 98.97}, "sites": [["Na", "4i", 0.4618, 0, 0.2667], ["Ti", "4i", 0.1148, 0, 0.0956], ["Ti", "4i", 0.1655, 0, 0.4356], ["Ti", "4i", 0.227, 0, 0.7696], ["O", "2a", 0, 0, 0], ["O", "4i", 0.0699, 0, 0.2917], ["O", "4i", 0.1262, 0, 0.6141], ["O", "4i", 0.1625, 0, 0.9127], ["O", "4i", 0.2407, 0, 0.2464], ["O", "4i", 0.2974, 0, 0.571], ["O", "4i", 0.3557, 0, 0.8819]], "relaxed_in": "r²SCAN", "starting_structure": "a measured one from the Crystallography Open Database"}, "notes_on_the_results": {"notes": ["Band gap by G₀W₀: 4.72 eV, direct, at a point near k = (1, 0.33, 0). Other k-points, in another valley or along a flat band, lie so near an edge in energy that whether the gap is direct is too close to tell. Taken at face value, the valence band is about as high at a point near k = (0.47, 0.39, −0.2) as at a point near k = (1, 0.33, 0), and the conduction band is 0.02 eV higher at a point near k = (1.1, 0.33, −0.4) than at a point near k = (1, 0.33, 0). Here k is in the reciprocal axes of the conventional cell.", "In r²SCAN, G₀W₀'s two edge states lie 3.47 eV apart. With bare exact exchange in place of r²SCAN's exchange and correlation they would lie 15.7 eV apart, so screening takes back 11.0 eV. The quasiparticles' weights Z are 0.73 at the top and 0.73 at the bottom.", "Convergence: 24 k-points, with the screening and the empty bands cut off at 100 eV, give an unconverged 4.87 eV between the final edge states. Extrapolating the mesh, from 12 and 24 points, changes that by −0.01 eV. The DFT code's own correction for the incomplete basis, taken from two further runs on that finer mesh, one without it and one with it and with the program's own choice of bands and screening cutoff, changes those states' separation by −0.14 eV. The numerical error is about ±0.25 eV, mostly from the basis. That error's share from the basis isn't measured for this crystal, but is taken as 40% of the correction, and at least 0.25 eV.", "The compact d levels of Ti converge very slowly with the basis in GW, so where they form a band edge, the gap rests on the DFT code's correction for that basis, and may be off by a few tenths of an eV. But its accuracy isn't established for Ti, where the error may be larger."], "on_the_method": {"caveats": ["The compact d levels of Ti converge very slowly with the basis in GW, so where they form a band edge, the gap rests on the DFT code's correction for that basis, and may be off by a few tenths of an eV. But its accuracy isn't established for Ti, where the error may be larger.", "The numerical error is about ±0.25 eV, mostly from the basis. That error's share from the basis isn't measured for this crystal, but is taken as 40% of the correction, and at least 0.25 eV."], "uncertainty_of_the_calculation": {"band gap": "0.25 eV"}}}, "run_times": {"this_calculation": ["G₀W₀@r²SCAN quasiparticle energies with their ground state (21 atoms, 12 k-points, 665 bands, 100 eV screening cutoff): 40 s on 4 vCPUs (AMD EPYC).", "G₀W₀@r²SCAN quasiparticle energies with their ground state (21 atoms, 24 k-points, 665 bands, 100 eV screening cutoff): 45 s on 16 vCPUs (Intel Xeon).", "G₀W₀@r²SCAN quasiparticle energies without the basis correction, with their ground state (21 atoms, 24 k-points, 665 bands, 100 eV screening cutoff): 37 s on 16 vCPUs (Intel Xeon).", "G₀W₀@r²SCAN quasiparticle energies with the basis correction, with their ground state (21 atoms, 24 k-points, 478 bands, 100 eV screening cutoff): 34 s on 16 vCPUs (Intel Xeon).", "r²SCAN single point with band energies (21 atoms, 48 k-points, bands at 5 k-points): 17 s on 4 vCPUs (Intel Xeon Platinum 8175M).", "Together these used 35 vCPU-minutes."]}}